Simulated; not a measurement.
{"series": "added Cl (1/4 for each (1×1) cell), on bare bcc (110) faces of the class: metal", "what_changes": "the material, and with it the slab's cell and thickness", "about": "These values are gathered from the members' own records, and the series may have further members that aren't given here. A pair of members is compared in the methods that have both. The methods disagree on it if two put it in opposite orders, each by more than any stated margin, and it's otherwise too close to tell if one is within that margin. Signs are counted likewise. A percentage is null where the mean size is within the margin. Agreement between methods doesn't show that they're right.", "quantities": [{"quantity": "the mean energy of 1/2 Cl₂(g) → Cl(surface), in eV", "methods_and_checks": [{"for": ["bare Fe(110), at 4.3 per nm²"], "about": "r²SCAN+rVV10, on the lowest structures that a search on learned potentials and DFT's relaxations found. A mean or a change counts from the starting surface. The cell keeps the untreated lattice, so a modified layer can be strained. Energies have no zero-point, thermal or spin–orbit terms, and none is a barrier. Against measurements, r²SCAN+rVV10 overbound atoms on metals by a mean 12% of their bonds (28% for halogens), where RPBE erred by 5%, and its shifts of levels were off by 38%. Both missed our marks."}, {"for": ["bare Mo(110), at 3.6 per nm²", "bare Ta(110), at 3.3 per nm²", "bare W(110), at 3.5 per nm²"], "about": "r²SCAN+rVV10, on the lowest structures that a search on learned potentials and DFT's relaxations found. A mean or a change counts from the starting surface. RPBE and rev-vdW-DF2 are single points on the r²SCAN+rVV10 structures and lattice, and of those only rev-vdW-DF2 has dispersion. The cell keeps the untreated lattice, so a modified layer can be strained. Energies have no zero-point, thermal or spin–orbit terms, and none is a barrier. Against measurements, r²SCAN+rVV10 overbound atoms on metals by a mean 12% of their bonds (28% for halogens), where RPBE erred by 5%, and its shifts of levels were off by 38%. Both missed our marks."}], "members": [{"member": "bare Fe(110), at 4.3 per nm²", "note": "The added atoms lie on the surface, and break none of its back bonds.", "r²SCAN+rVV10": -3.23, "RPBE": -2.36, "rev-vdW-DF2": -2.81}, {"member": "bare Mo(110), at 3.6 per nm²", "note": "The added atoms lie on the surface, and break none of its back bonds.", "r²SCAN+rVV10": -3.29, "RPBE": -2.56, "rev-vdW-DF2": -3.03}, {"member": "bare Ta(110), at 3.3 per nm²", "note": "The added atoms lie on the surface, and break none of its back bonds.", "r²SCAN+rVV10": -3.8, "RPBE": -2.97, "rev-vdW-DF2": -3.42}, {"member": "bare W(110), at 3.5 per nm²", "note": "The added atoms lie on the surface, and break none of its back bonds.", "r²SCAN+rVV10": -3.08, "RPBE": -2.34, "rev-vdW-DF2": -2.83}], "agreement": {"margin": 0.03, "RPBE against r²SCAN+rVV10": {"on_each_member's_sign": {"agree": 4, "disagree": 0}, "on_each_pair's_order": {"agree": 5, "disagree": 0, "too_close_to_tell": 1}, "mean_difference": 0.792, "mean_absolute_difference_as_percent_of_the_mean_size": 23.7, "mean_absolute_difference_in_changes_between_members_as_percent_of_their_mean_size": 23.0}, "rev-vdW-DF2 against r²SCAN+rVV10": {"on_each_member's_sign": {"agree": 4, "disagree": 0}, "on_each_pair's_order": {"agree": 5, "disagree": 0, "too_close_to_tell": 1}, "mean_difference": 0.328, "mean_absolute_difference_as_percent_of_the_mean_size": 9.8, "mean_absolute_difference_in_changes_between_members_as_percent_of_their_mean_size": 28.4}}}, {"quantity": "the change of the work function, in eV", "methods_and_checks": [{"for": ["bare Fe(110), at 4.3 per nm²"], "about": "r²SCAN+rVV10, on the lowest structures that a search on learned potentials and DFT's relaxations found. A mean or a change counts from the starting surface. The cell keeps the untreated lattice, so a modified layer can be strained. Energies have no zero-point, thermal or spin–orbit terms, and none is a barrier. Against measurements, r²SCAN+rVV10 overbound atoms on metals by a mean 12% of their bonds (28% for halogens), where RPBE erred by 5%, and its shifts of levels were off by 38%. Both missed our marks."}, {"for": ["bare Mo(110), at 3.6 per nm²", "bare Ta(110), at 3.3 per nm²", "bare W(110), at 3.5 per nm²"], "about": "r²SCAN+rVV10, on the lowest structures that a search on learned potentials and DFT's relaxations found. A mean or a change counts from the starting surface. RPBE and rev-vdW-DF2 are single points on the r²SCAN+rVV10 structures and lattice, and of those only rev-vdW-DF2 has dispersion. The cell keeps the untreated lattice, so a modified layer can be strained. Energies have no zero-point, thermal or spin–orbit terms, and none is a barrier. Against measurements, r²SCAN+rVV10 overbound atoms on metals by a mean 12% of their bonds (28% for halogens), where RPBE erred by 5%, and its shifts of levels were off by 38%. Both missed our marks."}], "members": [{"member": "bare Fe(110), at 4.3 per nm²", "r²SCAN+rVV10": -0.25, "RPBE": -0.09, "rev-vdW-DF2": -0.16}, {"member": "bare Mo(110), at 3.6 per nm²", "r²SCAN+rVV10": -0.12, "RPBE": -0.06, "rev-vdW-DF2": -0.11}, {"member": "bare Ta(110), at 3.3 per nm²", "r²SCAN+rVV10": -0.5, "RPBE": -0.44, "rev-vdW-DF2": -0.42}, {"member": "bare W(110), at 3.5 per nm²", "r²SCAN+rVV10": -0.43, "RPBE": -0.37, "rev-vdW-DF2": -0.4}], "agreement": {"margin": 0.03, "RPBE against r²SCAN+rVV10": {"on_each_member's_sign": {"agree": 4, "disagree": 0}, "on_each_pair's_order": {"agree": 5, "disagree": 0, "too_close_to_tell": 1}, "mean_difference": 0.085, "mean_absolute_difference_as_percent_of_the_mean_size": 26.2, "mean_absolute_difference_in_changes_between_members_as_percent_of_their_mean_size": 22.7}, "rev-vdW-DF2 against r²SCAN+rVV10": {"on_each_member's_sign": {"agree": 4, "disagree": 0}, "on_each_pair's_order": {"agree": 5, "disagree": 0, "too_close_to_tell": 1}, "mean_difference": 0.0525, "mean_absolute_difference_as_percent_of_the_mean_size": 16.2, "mean_absolute_difference_in_changes_between_members_as_percent_of_their_mean_size": 22.0}}}]}